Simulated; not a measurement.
{"formula": "Fe2As", "space_group": "P4/nmm", "property": "relaxed structure and ground state", "method": {"name": "revPBE", "program": "dft", "in_general": "The crystal is relaxed with density functional theory in a plane-wave PAW code, using revPBE, a GGA functional, with spin. DFT starts from a learned potential's guess (PET-MAD or PET-OMat) where that lies near the starting structure, and from the starting structure too where the guess goes far. A few collinear magnetic orders are tried wherever a moment survives, and the relaxation keeps the starting symmetry unless such an order lowers it. All this is at 0 K, for perfectly ordered crystals, without zero-point energy, spin–orbit coupling, a Hubbard U or long-range dispersion forces."}, "values": {"volume_Å3_per_atom": 13.56, "density_g_per_cm3": 7.62, "formation_energy_eV_per_atom": -0.024, "band_gap_eV": 0.0, "magnetic_order": "antiferromagnetic", "net_spin_moment_μB_per_formula_unit": 0.0, "largest_atomic_spin_moment_μB": 2.54}, "structure": {"origin_choice": 2, "cell": {"a": 3.76, "c": 5.753}, "sites": [["Fe", "2a", 0.75, 0.25, 0], ["Fe", "2c", 0.25, 0.25, 0.3097], ["As", "2c", 0.25, 0.25, 0.7302]], "relaxed_in": "revPBE", "starting_structure": "a measured one from the Crystallography Open Database", "before_relaxation": {"space_group": "P4/nmm", "origin_choice": 2, "cell": {"a": 3.627, "c": 5.973}, "sites": [["Fe", "2a", 0.75, 0.25, 0], ["Fe", "2c", 0.25, 0.25, 0.33], ["As", "2c", 0.25, 0.25, 0.735]]}}, "measured": ["Measured at an unlisted temperature: a = 3.627 Å and c = 5.973 Å (Arkiv foer Kemi, Mineralogi och Geologi, B 12, 1, 1935; COD 1011298). Cells that old were often given in kX units, and so may be 0.2% too short. The relaxed volume is 3.5% larger. In the measured cell, the relaxed fractional coordinates put every atom within 0.13 Å of its measured place. One Fe atom's 4 nearest Fe in the measured crystal lie at a mean of 2.68 Å, and in the relaxed one the same atoms lie at a mean of 2.59 Å. Either the calculation or the measurement may be at fault, since published coordinates are often much less sure than the cell."], "notes_on_the_results": {"notes": ["Relaxed Fe₂As: space group P4/nmm, 6 atoms in the primitive cell, 13.56 Å³ per atom, 7.62 g/cm³", "Neighbours: Fe1 has 4 As at 2.44 Å and 8 Fe (4 at 2.59 and 4 at 2.66 Å) [FeAs₄ tetrahedron, angles 101 to 114°]. Fe2 has 5 As (1 at 2.42 and 4 at 2.67 Å) and 4 Fe at 2.59 Å [1 more As at 3.33 Å]. As has 9 Fe (1 at 2.42, 4 at 2.44 and 4 at 2.67 Å).", "DFT ends in this structure both from the starting structure and from a learned potential's guess.", "Formation energy: −0.024 eV per atom, from ferromagnetic bcc Fe (space group Im-3m) and grey As (space group R-3m).", "Magnetism: antiferromagnetic, with no net moment. Spins are parallel out to 2.66 Å, and opposed in all of the Fe2–Fe2 pairs at 3.44 Å and in none of the Fe1–Fe1 pairs at 3.76 Å. The spins form (001) layers 1.8 to 2.2 Å apart, three up and three down. The moments within atomic spheres, whose radii are about 0.4 of each atom's shortest bond and so grow with it, are Fe1 ±1.73, Fe2 ±2.54 μB.", "This is the lowest state found from 21 collinear starts. On the structure relaxed from parallel spins, rougher runs with fewer k-points give the states these energies in meV per Fe, by the share of pairs that are opposed: parallel, 0; this order (none of Fe1–Fe2 at 2.59 Å, all of Fe2–Fe2 at 3.40 Å and all of Fe1–Fe1 at 5.79 Å), +1.3; 1/4 of Fe1–Fe2 at 2.59 Å, half of Fe2–Fe2 at 3.40 Å and all of Fe1–Fe1 at 5.79 Å, +39. With each relaxed and with the full k-points, this state lies 5.1 meV per Fe below parallel spins. The list leaves out further states, from +47 up.", "Band gap (revPBE): none, so it is a metal. The density of states at the Fermi level, averaged over about 0.1 eV, is 0.77 per eV per atom."]}, "run_times": {"this_calculation": ["revPBE single point, 27 runs: from 4 s (6 atoms, 384 k-points, light settings) to 29 s (6 atoms, 384 k-points, spin-polarised, light settings) on 4 vCPUs, summing to 5.3 min.", "revPBE relaxation, 4 runs (6 atoms, spin-polarised): from 15 s (392 k-points, 8 steps) to 20 s (490 k-points, 7 steps) on 4 vCPUs (Intel Xeon), summing to 69 s.", "revPBE relaxation, 3 runs (12 atoms, spin-polarised): from 8 s (196 k-points, 8 steps) to 50 s (250 k-points, 11 steps) on 16 vCPUs, summing to 70 s.", "revPBE single point, 5 runs (spin-polarised, light settings): from 14 s (12 atoms, 196 k-points) to 34 s (6 atoms, 384 k-points) on 4 vCPUs, summing to 2.1 min.", "revPBE single point (12 atoms, 250 k-points, spin-polarised, light settings): 45 s on 16 vCPUs (AMD EPYC).", "revPBE single point, with its SCF unconverged (12 atoms, 250 k-points, spin-polarised, light settings): 96 s on 4 vCPUs (AMD EPYC).", "revPBE single point with band energies (12 atoms, 588 k-points, bands at 149 k-points, spin-polarised): 27 s on 16 vCPUs (Intel Xeon).", "Together these used 79 vCPU-minutes."]}}